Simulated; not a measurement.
{"formula": "BaMg2PtIn", "space_group": "I4mm", "property": "plasma frequency and Fermi velocity", "method": {"name": "r²SCAN", "program": "The DFT code and BoltzTraP2 26.3.1", "known_error": "In our tests on 28 metals, its plasma frequencies missed the measured ones by 13% in the median and were mostly too high, most of all in the magnets Fe and FeSn, at 1.7 and 2.6 times the measured."}, "notes": ["BoltzTraP2 interpolated the bands from 153 irreducible k-points. The sums over the Fermi surface are at 300 K, without spin–orbit coupling. The plasma frequency is Drude's, unscreened. All electrons are taken to have one mean free path λ, which isn't calculated. Correlations that make electrons heavier are left out."], "structure": {"cell": {"a": 4.567, "c": 12.575}, "sites": [["Ba", "2a", 0, 0, 0], ["Mg", "4b", 0, 0.5, 0.2284], ["Pt", "2a", 0, 0, 0.6083], ["In", "2a", 0, 0, 0.3852]], "relaxed_in": "r²SCAN", "starting_structure": "a calculated one from the Open Quantum Materials Database"}, "values": {"plasma_frequency_eV": 4.77, "rms_fermi_velocity_1e5_m_per_s": 5.77, "resistivity_times_mean_free_path_1e-16_ohm_m2": 13.8, "lowest_plasma_frequency_eV": 4.71, "highest_plasma_frequency_eV": 4.8, "resistivity_times_mean_free_path_along_best_axis_1e-16_ohm_m2": 12.4, "resistivity_times_mean_free_path_along_worst_axis_1e-16_ohm_m2": 17.6}, "ground_state": {"method": "r²SCAN", "program": "dft", "energy_above_hull_meV_per_atom": 113, "magnetic_order": "none"}, "notes_on_the_results": {"notes": ["The plasma frequency is 4.80 eV in the ab plane and 4.71 along c, with a root mean square of 4.77. On their own k-mesh, these sums have 0.69 states per eV and atom at the Fermi level.", "The resistivity times λ is 12.4 × 10⁻¹⁶ Ω m² in the ab plane and 17.6 along c, with a harmonic mean of 13.8."]}, "run_times": {"this_property": ["r²SCAN single point with band energies, 3 runs (5 atoms, 400 k-points): from 13 s (bands at 65 k-points) to 28 s (bands at 153 k-points) on 4 vCPUs (AMD EPYC), summing to 66 s.", "BoltzTraP2, band interpolation and Boltzmann transport, 2 runs (5 atoms, 5 bands): 7 s (65 irreducible k-points) and 8 s (153 irreducible k-points) on 4 vCPUs (Intel Xeon).", "Together these used 5.4 vCPU-minutes."]}}